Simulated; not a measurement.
{"formula": "Hf2ZrS6", "space_group": "C2/m", "property": "Bader charges", "method": {"name": "r²SCAN+rVV10, with Bader's analysis of the density", "program": "our DFT code", "known_error": "In our tests on over 100 crystals, our DFT code's and VASP's mean charges of an element differed by 0.01 e in the median, and by about 0.3 e at most, in perchlorates, where our DFT code's match a calculation with all the electrons."}, "notes": ["A Bader charge is not an oxidation state: in a salt it's usually smaller, and in an alloy it also counts how the atoms share the space.", "Our own script averages the atoms' charges, and gives any maximum of the density on a bond between two like atoms of a non-metal or metalloid to those atoms.", "The values leave out spin–orbit coupling.", "The remaining notes are on the crystal's structure and ground state.", "The gap in r²SCAN+rVV10 is typically 20 to 30% too narrow, by our tests."], "values": {"mean_charges_e": {"Hf": 2.25, "Zr": 2.2, "S": -1.11}, "mean_basin_volumes_Å3": {"Hf": 12.0, "Zr": 12.2, "S": 28.6}}, "structure": {"cell": {"a": 15.978, "b": 3.648, "c": 7.338, "beta": 103.73}, "sites": [["Hf", "4i", 0.3328, 0, 0.6663], ["Zr", "2a", 0, 0, 0], ["S", "4i", 0.1654, 0, 0.0913], ["S", "4i", 0.1691, 0, 0.5766], ["S", "4i", 0.4965, 0, 0.7533]], "relaxed_in": "r²SCAN+rVV10", "starting_structure": "a calculated one from the Alexandria database"}, "ground_state": {"method": "r²SCAN+rVV10", "program": "our DFT code", "energy_above_hull_meV_per_atom": 8, "magnetic_order": "none"}, "notes_on_the_results": {"notes": ["The remaining notes are on the crystal's structure and ground state.", "Another structure of this formula, one from our own calculations in space group P-31m, lies 7 meV per atom below the crystal."]}, "run_times": {"this_property": ["Our DFT code, r²SCAN+rVV10 single point with Bader charges (9 atoms, 200 k-points): 21 s on 4 vCPUs (AMD EPYC)."]}}